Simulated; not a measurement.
{"step": "CH3CHCH3* → CH3CCH3* + H*", "face": "NiSi(010)", "about": "Part of a network of reactions for the thermal atomic layer deposition of NiSi on itself. The slab was cut from the crystal at rev-vdW-DF2's lattice (a = 5.156, b = 3.364, c = 5.600 Å), and is 6.7 Å thick, with its lowest 40% of atoms held and Ni and Si outermost. In rev-vdW-DF2 its surface energy is 16% above that of the lowest face that was tried, (111), at chemical potentials midway between those of the film's equilibria with its two neighbouring solids. In rev-vdW-DF2's tests of this slab with Cl, CO and an adatom, a finer k-mesh than the energies' moved an energy of adsorption by up to 0.01 eV (0.9%), a wider cell (where the site was the same) by 0.05 eV (3.9%), and more held layers by 0.03 eV (2.3%), where the percentages are of those energies' mean size. Large adsorbates in the wide cell also shift the top atoms sideways, by up to 0.5 Å, which those tests don't cover. ", "method": "Plane-wave PAW DFT in our DFT code. rev-vdW-DF2 made the structures and vibrations, from starts that learned potentials proposed, and r²SCAN+rVV10, optB88-vdW and RPBE are single points on those structures. optB88-vdW is close kin to rev-vdW-DF2, so their agreement shows little, and RPBE has no dispersion, so it binds large fragments too weakly. A star marks what is adsorbed. Each fragment is alone in its cell on a clean face, where a film that grows is crowded and rough. Energies are electronic, with no zero-point energy unless they say so. The slab is Ni40Si40, with its lowest 32 atoms held, in a cell of 1.16 nm² by 22.5 Å, with a dipole correction. Its k-mesh is 2×2 shifted for structures and 3×3 shifted for energies, which are extrapolated from a Gaussian smearing of 0.2 eV. Each energy had a search for lower electronic states. rev-vdW-DF2's also tested for a magnet, and the other methods have spin only where it found one. Wavenumbers are with the slab held still, so by the reduced mass the stretch of a bond to one of its atoms is too low, by up to about half where that atom is much the lighter. Reactants and products are each at their lowest found, and apart, from runs that aren't among those timed here. Atoms count as bonded within 1.22 times the sum of their covalent radii plus 0.1 Å, and hollows of different stacking aren't told apart.", "search": "The learned potential PET-MAD began 18 scans and 40 guesses with the bonds half made, and refined the lowest, which it also tried at 24 other places. Another learned potential climbed from 32 copies of the lowest tops. DFT tried 2 of the lowest paths, and a lower one may exist. Moves between sites and conformers are taken to be faster than the step. One calculator jumped between all these structures, which is the likely cause of any warning on its trajectory's energy.", "known_errors": ["Against 15 barriers of small molecules on Ru, Rh, Ir and NiAl, derived from measurements (three are those of functionals that match molecular beams, one of them RPBE), the mean absolute error was 0.41 eV (46% of the mean size) in rev-vdW-DF2, 0.50 (55%) in r²SCAN+rVV10, 0.35 (39%) in optB88-vdW and 0.16 (18%) in RPBE. On average rev-vdW-DF2 put the 7 from the gas 0.56 eV (77%) too low, the 5 splittings on the surface 0.29 eV (31%) too low and the 3 recombinations 0.28 eV (22%) too high. In rev-vdW-DF2, 29 differences between them of over 0.2 eV (0.87 on average) were 58% off, and 86% had the right sign. So rev-vdW-DF2 missed our pass mark (0.2 eV and 25%, with differences under 50% off and 85% right in sign). RPBE met it. Trends between faces are barely tested. No measured case had a halogen, a precursor or a large ligand, or was on Mo or a silicide.", "A random 162 steps were searched again on PET-MAD alone, about three times as hard and from another seed. In rev-vdW-DF2 its top was over 0.1 eV lower (about 14% of a typical barrier) in 24, and that much higher in 11. Only 10 of the lower ones were converged saddles that lead to the products, and those were at most 0.5 eV lower.", "As a test of the program alone, VASP made r²SCAN+rVV10 single points on the same structures for 1099 steps of smaller fragments without spin. Its barriers differed from our DFT code's by a mean 0.004 eV (0.6% of their mean size), and by at most 0.03."], "outcome": "The top is a saddle that was converged on DFT's forces, with a negative curvature along its mode. DFT relaxations from its two sides gave the structures before and after it. Those could stop at 0.05 eV/Å, so either may be a shelf and no true minimum.", "top_above_the_reactants_eV": {"rev-vdW-DF2": 1.15, "r²SCAN+rVV10": 1.19, "optB88-vdW": 1.16, "RPBE": 1.27, "range": "0.12 eV, 10% of their mean size (0.04 eV without RPBE)"}, "reaction_energy_eV": {"rev-vdW-DF2": -0.02, "r²SCAN+rVV10": -0.13, "optB88-vdW": 0.0, "RPBE": 0.17, "range": "0.30 eV, of values near zero (0.13 eV without RPBE)", "signs": "differ, but only by RPBE's"}, "rates": {"about": "By transition-state theory, at kT/h over the highest in free energy of the top and the two sides, with no tunnelling, diffusion or count of equivalent paths. Where two fragments meet, a constant is per site, and is to be multiplied by both coverages. The adsorbate's atoms vibrate harmonically on a rigid slab, with imaginary modes and those under 50 cm⁻¹ raised to that, which understates the entropy of what is loosely bound.", "°C": [200, 300, 400], "forward": {"rev-vdW-DF2_zero_point_change_to_the_top_eV": -0.2, "rev-vdW-DF2_prefactor_over_the_top_at_300_°C_per_s": "8.9e+12", "log10_rate_constant_per_s": {"rev-vdW-DF2": [2.7, 4.6, 5.9], "r²SCAN+rVV10": [2.3, 4.2, 5.6], "optB88-vdW": [2.6, 4.4, 5.8], "RPBE": [1.4, 3.5, 5.0], "range": [1.3, 1.1, 0.9], "range_without_RPBE": [0.4, 0.4, 0.3]}}, "backward": {"rev-vdW-DF2_zero_point_change_to_the_top_eV": -0.07, "rev-vdW-DF2_prefactor_over_the_top_at_300_°C_per_s": "5.2e+13", "log10_rate_constant_per_s": {"rev-vdW-DF2": [1.9, 4.1, 5.6], "r²SCAN+rVV10": [0.3, 2.7, 4.4], "optB88-vdW": [2.0, 4.1, 5.6], "RPBE": [2.7, 4.7, 6.1], "range": [2.4, 2.0, 1.7], "range_without_RPBE": [1.7, 1.4, 1.2]}}}, "in_rev-vdW-DF2": {"apart": {"CH3CHCH3*": "C to 1 Si", "CH3CCH3*": "C to 2 Si", "H*": "H to 1 Si"}, "along_the_path": {"before": {"eV_against_the_top_on_the_structures_mesh": -1.1, "parting_C5–H6_Å": 1.11, "bonded": "C to 1 Si"}, "top": {"eV_against_the_top_on_the_structures_mesh": 0.0, "parting_C5–H6_Å": 1.92, "bonded": "C to 1 Si; H to 1 Si"}, "after": {"eV_against_the_top_on_the_structures_mesh": -0.15, "parting_C5–H6_Å": 2.9, "bonded": "C to 1 Si; H to 1 Si"}}, "at_the_top": {"bonds_to_the_slab_Å": {"C5–Si(s)": [1.87], "H6–Si(s)": [1.56]}, "own_bonds_Å": {"C1–C5": 1.49, "C5–C7": 1.5}, "bader_charge_e": -1.1, "bader_charges_e": {"C1": 0.01, "C5": -0.69, "C7": 0.02}, "work_function_eV": {"clean": 5.01, "with_it": 4.45}, "largest_move_of_a_slab_atom_Å": 0.16, "wavenumbers_cm-1": "605i 76 111 117 142 177 264 270 378 508 708 867 886 955 976 1135 1168 1317 1335 1369 1385 1407 1413 1726 2718 2886 2899 2939 2972 2975", "structure_Å": "C1 0.00 0.00 2.42; H2 0.86 -0.10 1.72; H3 0.25 -0.55 3.34; H4 -0.04 1.08 2.66; C5 -1.28 -0.47 1.82; H6 -0.58 -2.20 1.36; C7 -2.30 -0.97 2.79; H8 -1.85 -1.69 3.50; H9 -2.70 -0.13 3.40; H10 -3.17 -1.45 2.30; Si(s) -1.87 0.06 0.12; Si(s) 0.22 -2.40 0.04"}}, "run_times": ["a search for a fragment's poses with the learned potential PET-MAD (90 atoms): 635 s on 16 vCPUs (Intel Xeon).", "a search for a step's saddles with the learned potential PET-MAD (90 atoms): 1,524 s on 16 vCPUs (Intel Xeon).", "rev-vdW-DF2 search for a saddle and its ends in our DFT code, with the learned potential PET-MAD choosing the steps (90 atoms): 774 s on 16 vCPUs (Intel Xeon).", "rev-vdW-DF2 relaxation of a slab in our DFT code (80 atoms): 40 s on 16 vCPUs (Intel Xeon).", "rev-vdW-DF2 single point on a slab in our DFT code, with a search for lower electronic states, 3 runs (80 to 90 atoms): 25 to 574 s each on 16 vCPUs (AMD EPYC, Intel Xeon).", "r²SCAN+rVV10 single point on a slab in our DFT code, with a search for lower electronic states, 2 runs (80 to 90 atoms): 234 to 243 s each on 16 vCPUs (Intel Xeon).", "optB88-vdW single point on a slab in our DFT code, with a search for lower electronic states, 2 runs (80 to 90 atoms): 48 to 134 s each on 16 vCPUs (Intel Xeon).", "RPBE single point on a slab in our DFT code, with a search for lower electronic states, 2 runs (80 to 90 atoms): 28 to 89 s each on 16 vCPUs (AMD EPYC, Intel Xeon).", "searches for saddles and their ends with a learned potential, and not DFT (90 atoms): 40 s on one shared H100.", "rev-vdW-DF2 force constants of an adsorbate by finite differences in our DFT code, 2 runs (90 atoms): 499 to 562 s each on 16 vCPUs (AMD EPYC, Intel Xeon)."]}